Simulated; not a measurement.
{"formula": "CuGaO2", "space_group": "R-3m", "property": "point defect", "of": {"defect": "Pr on Cu's site"}, "method": {"name": "r²SCAN supercell at one k-point, searched from several starting structures in PBEsol, corrected for its size, and set against HSE06's band edges, with the 4f electrons of Pr held in the core, as many as Pr³⁺ has", "program": "VASP 6.6.1, with our DFT code for the band edges and the permittivity, and pydefect 0.10.1 for the correction", "known_error": "This sort of defect wasn't checked systematically, but donors' levels deeper than 0.1 eV were 0.4 eV from measured ones on average, and anion vacancies' 0.6 eV; any level at which the 4f shell of Pr gains or loses an electron is missing, and so is any charge that needs one; formation energies were 0.5 eV off for Schottky and Frenkel pairs, nearly all in halides, and a like calculation of neutral oxygen vacancies was 0.8 eV off."}, "notes": ["Charges from +2 to 0 were calculated, in a supercell of 80 atoms whose images lie 10.3 Å apart. There, at one mean-value k-point, away from Γ, VASP relaxed six defect structures with PBEsol, and then, with r²SCAN, the best at each charge that the defect held. A relaxation stops, often at its first step in the second functional, once it is predicted to gain under 4 meV more in the first or 8 meV in the second, and that gain is counted. One that runs out of steps may have up to 50 meV left. The size correction (after Kumagai and Oba) uses a static permittivity of 6.9 to 11.3 by axis.", "The 4f electrons of Pr are held in the core, so any band edge, level or trapping that they would bring is left out.", "O₂ is taken as no richer than at 1000 K and 1 bar, and all else is at 0 K.", "The remaining notes are on the crystal's structure and ground state.", "r²SCAN puts Cu's and Ag's filled d levels too high, so such a compound's gap is typically 0.8 to 1.5 eV too narrow, and can close."], "caution": "Some of these results are doubtful; see the notes after them.", "structure": {"cell": {"a": 2.966, "c": 17.149}, "sites": [["Cu", "3a", 0, 0, 0], ["Ga", "3b", 0, 0, 0.5], ["O", "6c", 0, 0, 0.1079]], "relaxed_in": "r²SCAN", "starting_structure": "a calculated one from the Materials Project"}, "values": {"host_band_gap_eV": 2.45, "stable_charges": [2, 1], "further_charges_may_be_stable": true, "transition_levels": [{"charges": "+2/+1", "above_valence_band_eV": null, "below_conduction_band_eV": null}], "formation_energy_with_fermi_level_at_valence_band_top_eV": {"+2": 1.65, "+1": null}, "formation_energy_with_fermi_level_in_mid_gap_eV": 4.1, "growth_for_these_energies": {"favours_the_defect": "most", "chemical_potentials_from_elements_at_0_K_eV": {"Pr": -6.95, "Cu": 0.0}, "in_equilibrium_with": ["elemental Cu", "solid Ga₂O₃ from the Materials Project", "solid Pr₃Ga₅O₁₂ from the Materials Project"]}}, "ground_state": {"method": "r²SCAN", "program": "our DFT code", "energy_above_hull_meV_per_atom": 0, "magnetic_order": "none"}, "notes_on_the_results": {"notes": ["Aligned by the mean electrostatic potential, HSE06's valence-band top lies 0.83 eV below r²SCAN's, and its conduction-band bottom 0.31 eV above r²SCAN's, whose gap is 1.31 eV with the supercell's settings. Unless it is said below, a deep level stays put while those edges move, so its depth changes by that edge's shift.", "The level (+2/+1) isn't settled: at a charge of +1, no state was found that holds its electron, but with a calculated band mass of 0.49 free-electron masses that would be bound too tightly for a hydrogen-like model. It isn't known whether the defect can turn negative.", "At a charge of +2, it has 6 O at 2.28 to 2.64 Å and 2 Cu at 2.76 Å, where Cu had 2 O at 1.85 Å and 1 Cu at 2.97 Å, and lies 1.3 Å off the site, and 2 Cu atoms have moved 0.8 Å away from the defect's site.", "These further numbers aren't settled. With a calculated band mass of 0.49 free-electron masses, a hydrogen-like model would bind the electron at a charge of +1 by roughly 0.29 eV, though it doesn't hold for so tight an orbit.", "Whether a charge more negative than +1 is stable isn't known, since that turns on an energy that this method can't give.", "These numbers aren't settled, and are only for information. With the Fermi level at the valence-band top, the formation energy came out at 3.85 eV or less at a charge of +1 and 6.23 eV or less at 0. A bound isn't a run's energy, but that of the next charge with a weakly bound carrier added.", "Only the nearest neighbours are listed, so longer bonds may be left out. HSE06 often makes so wide a gap too narrow, by a few tenths of an eV or, in the widest, by over 2 eV, so levels may lie further from one edge or both than is given, and one just inside the true gap may be missed. The edges' error also passes into the formation energies of charged states, and of those with a shallow or localised carrier."]}, "run_times": {"this_property": ["Our DFT code, r²SCAN single point (4 atoms, 256 k-points): 2 s on 4 vCPUs (AMD EPYC).", "Our DFT code, HSE06 single point with band energies (4 atoms, 432 k-points, bands at 2 k-points): 19 s on 16 vCPUs (AMD EPYC).", "Our DFT code, r²SCAN single point with band energies (4 atoms, 400 k-points, bands at 4 k-points): 3 s on 4 vCPUs (AMD EPYC).", "Our DFT code, r²SCAN DFPT Γ-point phonons, permittivity and Born charges with their ground state (4 atoms, 432 k-points, further k-points of its own for the field's response): 21 s on 4 vCPUs (AMD EPYC).", "pydefect, finite-size charge corrections, 4 runs: 3 to 4 s each on 4 vCPUs (AMD EPYC), summing to 14 s.", "Its runs, timed or not, include those on the perfect crystal, and any on an element, but not those behind its hull of competing phases."]}}